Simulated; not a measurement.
{"formula": "Hf2InAl", "space_group": "P4/mmm", "property": "Bader charges", "method": {"name": "r²SCAN, with Bader's analysis of the density", "program": "our DFT code", "known_error": "In our tests on over 100 crystals, our DFT code's and VASP's mean charges of an element differed by 0.01 e in the median, and by about 0.3 e at most, in perchlorates, where our DFT code's match a calculation with all the electrons."}, "notes": ["A Bader charge is not an oxidation state: in a salt it's usually smaller, and in an alloy it also counts how the atoms share the space.", "Our own script averages the atoms' charges, and gives any maximum of the density on a bond between two like atoms of a non-metal or metalloid to those atoms.", "Electrons between the atoms, as in an electride, count as an atom's unless the density has a maximum there.", "The values leave out spin–orbit coupling."], "values": {"mean_charges_e": {"Hf": 0.74, "In": -1.04, "Al": -0.43}, "mean_basin_volumes_Å3": {"Hf": 18.1, "In": 24.5, "Al": 19.3}}, "structure": {"cell": {"a": 4.299, "c": 4.331}, "sites": [["Hf", "2e", 0, 0.5, 0.5], ["In", "1a", 0, 0, 0], ["Al", "1c", 0.5, 0.5, 0]], "relaxed_in": "r²SCAN", "starting_structure": "a calculated one from the Alexandria database"}, "ground_state": {"method": "r²SCAN", "program": "our DFT code", "energy_above_hull_meV_per_atom": 67, "magnetic_order": "none"}, "run_times": {"this_property": ["Our DFT code, r²SCAN single point with Bader charges (4 atoms, 2,560 k-points): 30 s on 4 vCPUs (Intel Xeon)."]}}